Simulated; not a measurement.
{"formula": "KNiFe2Cl8", "space_group": "C2/m", "property": "orbital make-up of the electronic states", "method": {"name": "r²SCAN+U+rVV10 (U = 2.4 eV on Ni and 2.5 eV on Fe), with Löwdin's projections of the states", "program": "our DFT code", "known_error": "In our tests on eleven compounds of Cr to Ni, VASP's U, which acts on other orbitals than our DFT code's, gave the d states 1 to 9 points more of the valence edge, in one made the lowest empty state another band's, and moved the d states' centre up by up to 0.4 eV and the anion's p down by up to 0.6 in the five where those were compared, while another choice of orbitals often changes a share by 10 to 60% of itself."}, "notes": ["Our DFT code projects the states on free atoms' orbitals, made orthogonal by Löwdin's method, and our own script averages over energy, so counts and shares are approximate.", "A shell's centre is the mean energy of the middle 80% of its filled states, over all its element's atoms, and its marks are the means around their 10% and 90% points. Its count includes its share of the bonds, so a formally empty shell has one too.", "Energies are from the Fermi level, and states are counted down to −12 eV, or −17 for K 3p and Cl 3p. A shell may have gaps between its marks, so its centre is a mean and needn't be a level. Weight in a distant band can pull a mark far out, and the centre too.", "The U lowers the filled states of the shell that it acts on and raises the empty ones, so these figures depend on its size.", "Densities of states are of both spins, and are converged to about 5%, except beside narrow peaks and in dips. Those at the Fermi level are averaged over about 0.1 eV, so beside a steep edge they take in its tail.", "The empty d shell of K isn't projected on, though those of Ca, Sr and Ba are. So the other atoms' figures take in part of that weight, and can read up to about a fifth higher than they would beside one of those three.", "The rest of the states lies in shells that aren't named, such as most elements' outer s, or in no orbital, as between the atoms. Most metals' empty p shells aren't projected on, so their neighbours' counts and shares take in part of that weight.", "The remaining notes are on the crystal's structure and ground state.", "r²SCAN+U+rVV10 can choose the wrong magnetic order, or give one to a crystal that really has none."], "caution": "The crystal's structure or ground state is in some doubt; see the notes after the results.", "structure": {"cell": {"a": 10.027, "b": 6.952, "c": 8.737, "beta": 98.14}, "sites": [["K", "2a", 0, 0, 0], ["Ni", "2c", 0, 0, 0.5], ["Fe", "4i", 0.3873, 0, 0.7131], ["Cl", "4i", 0.2361, 0, 0.4947], ["Cl", "4i", 0.3126, 0, 0.94], ["Cl", "8j", 0.0274, 0.2419, 0.7012]], "relaxed_in": "r²SCAN+U+rVV10 (U = 2.4 eV on Ni and 2.5 eV on Fe)", "starting_structure": "a calculated one from the Alexandria database"}, "values": {"filled_shells": {"K 3p": {"electrons_per_atom": 6.0, "centre_eV": -12.89, "lower_mark_eV": -12.9, "upper_mark_eV": -12.8}, "Ni 3d": {"electrons_per_atom": 8.3, "centre_eV": -4.47, "lower_mark_eV": -6.4, "upper_mark_eV": -2.7}, "Fe 3d": {"electrons_per_atom": 6.0, "centre_eV": -5.51, "lower_mark_eV": -6.7, "upper_mark_eV": -1.6}, "Cl 3p": {"electrons_per_atom": 5.6, "centre_eV": -3.1, "lower_mark_eV": -5.3, "upper_mark_eV": -1.8}}, "states_at_the_fermi_level_per_eV_per_atom": 0.62, "mean_states_per_eV_per_atom_in_ranges_from_the_fermi_level": {"−1.5 to 0 eV": 0.081, "−0.3 to 0 eV": 0.28, "0 to 0.3 eV": 0.27, "0 to 1.5 eV": 0.054}, "shares_at_the_fermi_level_percent": {"Fe 3d": 76, "Cl 3p": 22, "the rest": 1}, "states_at_the_fermi_level_per_eV_per_atom_of_its_element": {"Ni 3d": 0.03, "Fe 3d": 2.82, "Cl 3p": 0.2}}, "ground_state": {"method": "r²SCAN+U+rVV10", "program": "our DFT code", "energy_above_hull_meV_per_atom": 95, "magnetic_order": "ferrimagnetic", "kind_of_order_is_decided_in_this_method": false}, "notes_on_the_results": {"notes": ["Within 1.5 eV of the Fermi level the density of states, per eV and atom and averaged over about 0.1 eV, is highest (0.62) at the Fermi level. It stays above half of that from −0.13 to +0.13 eV. Unaveraged, it is under 0.002, as in a gap or a very light band, from about +0.17 to +1.57 eV.", "The remaining notes are on the crystal's structure and ground state.", "The magnetic order is undecided, since the lowest states are too close to rank with confidence.", "The electrons with a U may settle in several states, and this is the lowest that a search found in this cell.", "The ground state's Fermi level lies about 0.2 eV above a gap of about 1.1 eV, with 1 electron between them for every 12 atoms, and about 0.2 eV below a gap of about 1.5 eV, with 1 hole between them for every 12 atoms.", "The crystal comes out as a metal with its U, which suits insulators: a U favours moments, and an order of charges or orbitals that would open a gap can be missed."]}, "run_times": {"this_property": ["Our DFT code, r²SCAN+U+rVV10 single point with density of states (12 atoms, 144 k-points, 1,152-point k-mesh for the density of states, spin-polarised): 2.1 min on 16 vCPUs (Intel Xeon)."]}}